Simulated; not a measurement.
{"formula": "Rb2TlAgCl4", "space_group": "Cmcm", "property": "orbital make-up of the electronic states", "method": {"name": "r²SCAN+rVV10, with Löwdin's projections of the states", "program": "our DFT code", "known_error": "In our tests on 61 crystals, our DFT code and VASP agreed within 0.05 eV on a centre and 1 point on a share nine times in ten, but another choice of orbitals often changes a share by 10 to 60% of itself, and typically moves a centre by 0.1 eV, or by 0.3 for an early metal's d and 0.7 for a metal's p."}, "notes": ["Our DFT code projects the states on free atoms' orbitals, made orthogonal by Löwdin's method, and our own script averages over energy, so counts and shares are approximate.", "A shell's centre is the mean energy of the middle 80% of its filled states, over all its element's atoms, and its marks are the means around their 10% and 90% points. Its count includes its share of the bonds, so a formally empty shell has one too.", "Energies are from the valence-band top, and states are counted down to −12 eV, or −17 for Rb 4p, Tl 6s, Tl 6p and Cl 3p. A shell may have gaps between its marks, so its centre is a mean and needn't be a level. Weight in a distant band can pull a mark far out, and the centre too.", "The shares of the highest filled and the lowest empty state are means over any states that are degenerate with them. Those within 0.3 eV can differ, since a flatter band nearby can outweigh that state.", "These states are calculated without spin–orbit coupling, which would split Rb 4p and Tl 6p.", "The remaining notes are on the crystal's structure and ground state.", "r²SCAN+rVV10 puts Cu's and Ag's filled d levels too high, so such a compound's gap is typically 1 to 2 eV too narrow, and can close.", "With spin–orbit coupling a gap in r²SCAN+rVV10 is usually too narrow, so it needn't be nearer the real one than the gap without."], "caution": "Some of these results are doubtful; see the notes after them.", "structure": {"cell": {"a": 4.474, "b": 14.198, "c": 15.932}, "sites": [["Rb", "8f", 0, 0.3623, 0.0566], ["Tl", "4c", 0, 0.114, 0.25], ["Ag", "4c", 0, 0.8458, 0.25], ["Cl", "4a", 0, 0, 0], ["Cl", "4c", 0, 0.4382, 0.25], ["Cl", "8f", 0, 0.2826, 0.6338]], "relaxed_in": "r²SCAN+rVV10", "starting_structure": "a calculated one from the Alexandria database"}, "values": {"filled_shells": {"Rb 4p": {"electrons_per_atom": 6.0, "centre_eV": -8.87, "lower_mark_eV": -9.0, "upper_mark_eV": -8.7}, "Tl 6s": {"electrons_per_atom": 2.0, "centre_eV": -3.23, "lower_mark_eV": -4.2, "upper_mark_eV": -0.5}, "Tl 6p": {"electrons_per_atom": 0.7, "centre_eV": null, "lower_mark_eV": null, "upper_mark_eV": -0.9}, "Ag 4d": {"electrons_per_atom": 9.9, "centre_eV": -1.65, "lower_mark_eV": -3.0, "upper_mark_eV": -0.2}, "Cl 3p": {"electrons_per_atom": 5.7, "centre_eV": -1.44, "lower_mark_eV": -3.1, "upper_mark_eV": -0.3}}, "shares_within_0.3_eV_of_the_valence_band_top_percent": {"Cl 3p": 55, "Ag 4d": 40, "Tl 6s": 3, "the rest": 2}, "shares_within_0.3_eV_of_the_conduction_band_bottom_percent": {"Tl 6p": 42, "Cl 3p": 12, "Tl 6s": 1, "the rest": 46}, "shares_of_the_highest_filled_state_percent": {"Cl 3p": 55, "Ag 4d": 39, "Tl 6s": 4, "the rest": 2}, "shares_of_the_lowest_empty_state_percent": {"Tl 6p": 40, "Cl 3p": 12, "the rest": 48}}, "ground_state": {"method": "r²SCAN+rVV10", "program": "our DFT code", "energy_above_hull_meV_per_atom": 63, "magnetic_order": "none"}, "notes_on_the_results": {"notes": ["Part of Tl 6p lies far down, among the s bands, which pull its lower mark down to −14.0 eV, and can pull its centre too, which comes out at −4.00 eV, so neither is given as a value.", "The highest energy at which Rb 4p holds most of the states is −8.71 eV, and the next band begins 4.40 eV above that.", "The rest of the states lies in shells that aren't named, such as most elements' outer s, or in no orbital, as between the atoms. At the conduction-band bottom it is so large that the named shells are a poor description. Most metals' empty p shells aren't projected on, so their neighbours' counts and shares take in part of that weight."]}, "run_times": {"this_property": ["Our DFT code, r²SCAN+rVV10 single point with density of states (16 atoms, 108 k-points, 676-point k-mesh for the density of states): 91 s on 16 vCPUs (Intel Xeon)."]}}